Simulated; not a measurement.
{"film": "amorphous In–Ga–Zn oxide (In:Ga:Zn = 1:4:1)", "defect": "an oxygen vacancy", "method": "Plane-wave PAW DFT in VASP 6.6.1, with the potentials In_d, Ga_d_GW, Zn, O and H, at 450 eV, in a periodic amorphous cell of about 72 metal atoms, made self-consistent at the one k-point (¼, ¼, ¼). Each run begins with a rough one in PBEsol, which in a charged cell gives a BRMIX warning, as it starts from neutral atoms. Every run is a single point at a structure that r²SCAN relaxed in our DFT code, in a cell that a learned potential had quenched. A defect's structure is a minimum from a search about one site. It needn't be the lowest there, nor its charge the stable one. The cell has one defect for about 100 O, and a uniform background cancels any charge. Its O are matched to the perfect film's by the least movement, which also names any vacant site, and a distance from the defect is from the nearest of that site and its H. r²SCAN and LAK are meta-GGAs, and HSE06 is a screened hybrid. A shift is a core electron's binding energy, as XPS sees it, less its element's mean in the perfect cell. An initial-state shift has no hole, and is that of the depth of r²SCAN's 1s level, for the metals too. A shift with the hole comes from the cost in total energy of taking an electron from one atom's O 1s, In 3d, Ga 2p or Zn 2p shell and out of the cell, while the valence electrons relax, without spin, and the atoms and the other core electrons are held. That cost less the 1s level's depth is set against its mean over eight O, or two atoms of that metal, drawn at random from the perfect cell, and the difference is added to the initial-state shift. A defect's cell is aligned with the perfect one on the levels of the half of the atoms that lie furthest from the defect. The atoms described are any hydroxyl's O, the nearest metal to any H on metal and, where electrons are trapped, the nearby metal or pair of metals whose spheres gain most s electrons in r²SCAN. Beside an H, those must also match the metals that hold the electrons in our DFT code. If that leaves no O or no metal, the most changed one is added, which is that within 4 Å whose 1s level the defect moves most, up or down. In, Ga and Zn count as bonded to O within 2.65, 2.35 and 2.5 Å, and to H within 2.45, 2.2 and 2.25, and H to O within 1.3.", "film's_making": "The film is modelled by 8 cubic, periodic and stoichiometric cells of 174 atoms, with no surface and no hydrogen of their own. A learned potential cooled each from a melt, at 10 K/ps from 1,900 to 700 K, at no pressure. r²SCAN relaxed the cells to zero pressure, though a cube keeps a shear stress of about 1 GPa, and aged them: it put a vacancy (neutral, and +2) or a proton at each O, or a hydride beside each metal atom, relaxed, undid that and relaxed again, and kept any form that was over 0.04 eV lower with no O–O or metal–metal bond. A wider search can still find lower ones. A sputtered or ALD film isn't made so, and its structure may differ.", "known_errors": "An initial-state shift can have the wrong sign beside a defect: in our first 450 or so defects, r²SCAN's hole added 0.4 to 1.0 eV at a hydroxyl, and took 0.3 to 1.0 eV from a metal with trapped electrons, 0.2 ± 0.1 from a hydride's metal and 0.1 ± 0.2 from an O beside a vacancy. Beside a charged defect that was alone, with no free carriers, the shifts would be roughly 0.2 eV higher for each positive charge and lower for each negative one, which can be 100% of them, and that isn't added. The few drawn atoms leave the zero of the shifts with a hole unsure by about 0.04 eV, or 8% of a shift of 0.5 eV. In five defects' cells, a cutoff of 600 eV or four k-points moved r²SCAN's shifts by at most 0.01 eV, or 2% of their mean size. Between gases, such shifts were within about 5% of those of PySCF with all electrons, though each metal had only two or three gases. No larger cell was tried, and no second code has repeated a film.", "lab_check": "Against hydroxyls' measured O 1s shifts in eight crystalline hydroxides and oxyhydroxides, r²SCAN's were 14% (0.16 eV) off on average, mostly too small, which passes our bar of 25%. LAK's and HSE06's were 12% off. In amorphous InGaZnO₄, ZnGa₂O₄ and ZnAl₂O₄, seven separations of O 1s from a metal's line, less the same in that metal's own oxide, were 92% (0.23 eV) off in r²SCAN, which misses that bar, though the sources themselves scatter by 0.1 to 0.3 eV. The shifts of metal–metal bonds in GaSe and InSe had the right sign and were 33% too small, but are too few for a test. No shift at a vacancy or a hydride was checked.", "series": "XPS shifts: oxygen vacancies in amorphous In–Ga–Zn oxide (In:Ga:Zn = 1:4:1)", "cell": {"name": "cell 8, site 73", "atoms_with_no_defect": "In12 Ga48 Zn12 O102", "side_Å": 12.8, "film's_density_g/cm³": 5.53}, "charge": "+2", "metals_about_the_vacant_site_in_the_perfect_film": "InGa2", "atoms_within_4_Å_of_the_defect_or_described_below,_by_their_numbers_in_this_cell,_xyz_in_Å": "the vacant site: 0.00 0.00 0.00; O 79: 0.43 1.34 -0.54; Ga 32: 1.39 1.19 0.99; In 8: 1.32 -0.41 -1.60; O 114: 2.48 -0.17 0.32; Ga 43: -2.44 -0.32 0.96; O 163: -0.57 -0.91 -2.42; O 115: 0.79 0.63 2.59; O 138: -2.67 0.52 -0.71; O 128: -1.92 1.26 1.78; Ga 35: -1.80 0.42 -2.37; O 100: -2.28 -2.06 0.18; O 151: 0.03 -2.99 1.67; In 4: -0.17 3.27 -1.24; O 80: 2.16 -2.33 -1.54; O 167: -1.04 2.01 -2.76; Ga 50: -0.97 -3.47 0.25; O 78: -1.74 -1.15 3.10; Zn 65: 1.86 -2.78 1.86; O 131: 2.55 2.62 1.16; O 139: 2.43 0.65 -2.97; O 156: -0.23 -3.67 -1.41; In 3: -1.13 0.86 3.69", "atoms": [{"line": "O 1s of atom 131", "is": "the most changed O within 4 Å", "neighbours_(and_how_many_O_each_metal_has)": "Ga at 1.85 Å (4 O), Ga at 1.88 Å (4 O), Ga at 1.89 Å (5 O)", "from_the_defect_Å": 3.83, "in_the_perfect_film": "Ga at 1.81 Å (5 O), Ga at 1.89 Å (5 O), Ga at 1.95 Å (5 O)", "moved_from_there_Å": 0.44, "initial-state_shift_in_r²SCAN_eV": 0.46, "of_which_the_change_from_the_perfect_film_eV": 1.21, "shift_with_the_hole_eV": {"r²SCAN": 0.63, "LAK": 0.66, "HSE06": 0.66}}, {"line": "Zn 2p of atom 65", "is": "the most changed metal within 4 Å", "neighbours": "O at 1.84, 1.85 and 1.98 Å; nearest metal In at 3.07 Å", "from_the_defect_Å": 3.83, "in_the_perfect_film": "O at 1.91, 1.97, 2.08 and 2.11 Å; nearest metal Ga at 3.08 Å", "moved_from_there_Å": 0.73, "initial-state_shift_in_r²SCAN_eV": 0.78, "of_which_the_change_from_the_perfect_film_eV": 0.69, "shift_with_the_hole_eV": {"r²SCAN": 0.69, "LAK": 0.68, "HSE06": 0.74}}], "other_atoms_within_4_Å": {"columns": "the atom (and its neighbours), its distance from the defect in Å, its initial-state shift in r²SCAN, and the change in that from the perfect film, in eV", "rows": ["O 79 (In2Ga, was InGa2) 1.51 -0.18 0.04", "Ga 32 (4 O, was 5 O) 2.07 -0.23 0.28", "In 8 (5 O, was 4 O) 2.12 0.03 -0.12", "O 114 (InGa2, was Ga2Zn) 2.51 0.16 0.18", "Ga 43 (4 O) 2.64 0.51 0.42", "O 163 (InGaZn) 2.65 -0.03 0.15", "O 115 (InGa2) 2.78 0.13 0.31", "O 138 (Ga3) 2.81 -0.04 0.16", "O 128 (InGa2) 2.90 0.22 -0.04", "Ga 35 (4 O) 3.00 -0.19 -0.04", "O 100 (Ga3) 3.07 0.80 0.40", "O 151 (InGaZn) 3.42 -0.19 0.41", "In 4 (6 O) 3.50 -0.25 0.01", "O 80 (InGa2) 3.53 -0.17 -0.04", "O 167 (InGa2) 3.57 -0.20 -0.15", "Ga 50 (4 O) 3.61 0.11 0.16", "O 78 (In2Ga) 3.74 0.44 0.42", "O 139 (InGaZn) 3.89 -0.31 0.19", "O 156 (Ga2Zn) 3.94 -0.06 -0.10", "In 3 (6 O) 3.95 -0.03 0.07"]}, "initial-state_shifts_in_r²SCAN_of_the_cell's_101_O": {"mean_change_from_the_perfect_film_of_the_14_within_4_Å_eV": 0.23, "greatest_eV": {"here": 1.05, "at_the_same_sites_in_the_perfect_film": 0.79}, "number_over_+0.8_eV": {"here": 1, "at_the_same_sites_in_the_perfect_film": 0}}, "rough_addition_to_the_shifts_beside_the_defect_if_it_were_alone,_with_no_background_or_free_carriers,_as_a_point_charge_in_the_film's_calculated_static_permittivity_eV": 0.44, "mean_seconds_for_one_hole_on_16_vCPUs,_with_the_last_two_starting_from_r²SCAN's_orbitals": {"the start in PBEsol": 266, "r²SCAN": 462, "LAK": 420, "HSE06": 2612}, "run_times": ["r²SCAN ground state, with core levels and field gradients, in VASP, 2 runs (173 to 174 atoms): 554 to 799 s each on 16 vCPUs (AMD EPYC).", "single points with a core hole in r²SCAN, then LAK, then HSE06, in VASP, 2 runs (173 atoms): 3,550 to 3,972 s each on 16 vCPUs (AMD EPYC, Intel Xeon).", "LAK ground state, with core levels and field gradients, in VASP (173 atoms): 1,032 s on 16 vCPUs (AMD EPYC).", "HSE06 ground state, with core levels and field gradients, in VASP (173 atoms): 3,486 s on 16 vCPUs (AMD EPYC)."]}